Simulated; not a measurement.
{"formula": "CsInBr3", "space_group": "P-1", "property": "spin–orbit splittings at the band edges", "method": {"name": "r²SCAN with spin–orbit coupling", "program": "dft", "known_error": "In our tests on 11 semiconductors with no atom heavier than tellurium, r²SCAN's split-off energies were typically 5% under the measured ones (in Carrier and Wei, arXiv:cond-mat/0403409), while its gaps are usually too narrow, and its spin splittings have had only one test against measurement (Sakano et al., arXiv:1205.3005)."}, "notes": ["The bands, and so the gap, were made self-consistent with spin–orbit coupling, with no atom moved.", "The crystal has an inversion, which with time reversal keeps every level twofold, so no band's spins are split.", "Coordinates of k are in the reciprocal axes of the conventional cell.", "The remaining notes are on the crystal's structure and ground state.", "The gap of a halide in r²SCAN+rVV10 is typically 25 to 35% too narrow, by our tests."], "structure": {"cell": {"a": 6.074, "b": 7.888, "c": 9.103, "alpha": 103.92, "beta": 95.96, "gamma": 100.98}, "sites": [["Cs", "2i", 0.1865, 0.1774, 0.3235], ["In", "2i", 0.3316, 0.3965, 0.8804], ["Br", "2i", 0.0401, 0.7487, 0.0412], ["Br", "2i", 0.2477, 0.5509, 0.6661], ["Br", "2i", 0.384, 0.1023, 0.6961]], "relaxed_in": "r²SCAN+rVV10", "starting_structure": "a calculated one from the Alexandria database"}, "values": {"r²SCAN_gap_without_the_coupling_eV": 3.17, "r²SCAN_gap_with_the_coupling_eV": 3.14, "valence_top_at": "zone-boundary point k = (0.5, −0.5, 0)", "conduction_bottom_at": "zone-boundary point k = (0, 0, 0.5)", "valence_spin_splitting_meV": 0, "valence_spin_splitting_coefficient_α_eV_Å": 0, "conduction_spin_splitting_meV": 0, "conduction_spin_splitting_coefficient_α_eV_Å": 0}, "ground_state": {"method": "r²SCAN+rVV10", "program": "dft", "energy_above_hull_meV_per_atom": 32, "magnetic_order": "none"}, "notes_on_the_results": {"notes": ["Without the coupling, neither edge is a threefold level that lies clear of the other bands, so no split-off energy is given.", "The remaining notes are on the crystal's structure and ground state.", "Another structure of this formula, one built by analogy with a form of KInBr₃, in space group P-3, lies 23 meV per atom below the crystal."]}, "run_times": {"this_property": ["r²SCAN single point (10 atoms, 30 k-points): 15 s on 4 vCPUs (Intel Xeon).", "r²SCAN single point (10 atoms, 112 k-points): 17 s on 16 vCPUs (Intel Xeon).", "r²SCAN single point with band energies (10 atoms, 30 k-points, bands at 117 k-points): 9 s on 16 vCPUs (Intel Xeon).", "r²SCAN single point with band energies (10 atoms, 30 k-points, bands at 29 k-points): 25 s on 4 vCPUs (Intel Xeon).", "r²SCAN+SOC single point with band energies (10 atoms, 30 k-points, with a search for the band edges over many further k-points): 13 s on 16 vCPUs (Intel Xeon).", "Together these used 13 vCPU-minutes."]}}